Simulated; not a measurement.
{"formula": "C6H4N4O3Zn", "space_group": "P2_1/c", "property": "point defect", "of": {"defect": "H vacancy", "site": ["H", "4e", 0.4689, 0.63, 0.2333]}, "method": {"name": "HSE06 supercell at one k-point, with the atoms held where r²SCAN+rVV10 left them after a search in PBEsol, and corrected for its size", "program": "VASP 6.6.1, with our DFT code for the band gap and the permittivities, and pydefect 0.10.1 for the correction"}, "notes": ["Charges from +1 to −3 were calculated, in a supercell of 144 atoms whose images lie 10.0 Å apart. There, at one mean-value k-point, away from Γ, VASP relaxed 13 defect structures with PBEsol, and then, with r²SCAN+rVV10, the best at each charge that the defect held. A relaxation stops, often at its first step in the second functional, once it is predicted to gain under 4 meV more in the first or 8 meV in the second, and that gain is counted. One that runs out of steps may have up to 50 meV left. The size correction (after Kumagai and Oba) uses a static permittivity of 3.8 to 5.2 by axis. Of three sites it is on the one that is lowest at a charge of −1, by 0.41 and 0.54 eV in PBEsol. Its other charges were started only there, and on another site its levels may differ. Of the four sites that H has, only three were calculated.", "Only the nearest neighbours are listed, so longer bonds may be left out.", "The remaining notes are on the crystal's structure and ground state.", "r²SCAN makes azides too stable beside N₂. So an azide can seem stable though the real one would release energy by giving off N₂.", "The gap in r²SCAN+rVV10 is typically 20 to 30% too narrow, by our tests."], "caution": "Some of these results are doubtful; see the notes after them.", "values": {"host_band_gap_eV": 4.22, "stable_charges": [1, 0, -1], "further_charges_may_be_stable": true, "transition_levels": [{"charges": "+1/0", "above_valence_band_eV": 2.49, "below_conduction_band_eV": 1.73}, {"charges": "0/-1", "above_valence_band_eV": 2.7, "below_conduction_band_eV": 1.52}]}, "structure": {"cell": {"a": 8.023, "b": 6.039, "c": 15.501, "beta": 99.05}, "sites": [["Zn", "4e", 0.0827, 0.0982, 0.2287], ["C", "4e", 0.1175, 0.6396, 0.9123], ["C", "4e", 0.1983, 0.7058, 0.5627], ["C", "4e", 0.2103, 0.6235, 0.0042], ["C", "4e", 0.3161, 0.0552, 0.5295], ["C", "4e", 0.397, 0.6174, 0.1684], ["C", "4e", 0.41, 0.0563, 0.6126], ["O", "4e", 0.0068, 0.7109, 0.3964], ["O", "4e", 0.1616, 0.5051, 0.8585], ["O", "4e", 0.2884, 0.5469, 0.699], ["N", "4e", 0.1285, 0.0899, 0.7757], ["N", "4e", 0.2472, 0.0575, 0.8327], ["N", "4e", 0.291, 0.7124, 0.6431], ["N", "4e", 0.3609, 0.022, 0.8852], ["H", "4e", 0.1207, 0.56, 0.5482], ["H", "4e", 0.3265, 0.1884, 0.484], ["H", "4e", 0.4689, 0.63, 0.2333], ["H", "4e", 0.4964, 0.1898, 0.634]], "relaxed_in": "r²SCAN+rVV10", "starting_structure": "a measured one from the Crystallography Open Database"}, "ground_state": {"method": "r²SCAN+rVV10", "program": "our DFT code", "energy_above_hull_meV_per_atom": 365, "magnetic_order": "none"}, "notes_on_the_results": {"notes": ["VASP then ran HSE06 on three of the defect's structures and on the perfect cell, with the atoms held. Those are the states that were stable in r²SCAN or might become so, and the hybrid hasn't tested any other charge. The valence-band top is the perfect cell's highest level, moved by r²SCAN's step from its k-point to the true top, and the gap of 4.2 eV is HSE06's by our DFT code.", "As the Fermi level rises through the gap, the defect's charge seems to go from +1 to 0, then −1. (+1/0) lies 2.49 eV above the valence-band top and 1.73 eV below the conduction-band bottom. (0/−1) lies 2.70 eV above the valence-band top and 1.52 eV below the conduction-band bottom.", "Counting from the valence-band top, the study from r²SCAN+rVV10's energies, in the same gap, has (+1/0) at 2.35 eV; (0/−1) at 2.71 eV.", "At a charge of −1, one N atom nearby moves 2.1 Å towards the site, and then has 1 C at 1.34 Å and 1 N at 1.36 Å. At a charge of 0, with one unpaired electron and 82% of the atoms' spin on three N, one N atom nearby moves 2.3 Å towards the site, and then has 1 N at 1.30 Å and 1 C at 1.37 Å. At a charge of +1, one N atom nearby moves 2.9 Å, into the empty site, and then has 1 N at 1.23 Å and 1 C at 1.41 Å, while one other N atom moves 1.7 Å towards the site.", "At a charge of +1, HSE06 leaves a force of 1.7 eV/Å, net of any in the perfect cell, on an atom, so that state might gain up to some tenths of an eV by relaxing.", "The study in r²SCAN has these doubts, which the hybrid hasn't tested. A separate search, for the crystal's doping limits, found this defect lower, with a formation energy at the valence-band top of −0.74 eV at a charge of +1, though perhaps on another site. So a stable charge or a level may be missing or wrong here.", "The charge 0 is stable by only 0.10 eV, which is within this method's error, so it may not be stable at all. HSE06 often makes so wide a gap too narrow, by a few tenths of an eV or, in the widest, by over 2 eV, so levels may lie further from one edge or both than is given, and one just inside the true gap may be missed."], "on_the_method": {"known_error": "This sort of defect wasn't checked systematically, but donors' levels deeper than 0.1 eV were 0.3 eV from measured ones on average, and anion vacancies' 0.5 eV."}}, "run_times": {"this_property": ["Our DFT code, r²SCAN single point, 2 runs (72 atoms): 9 s (12 k-points) and 19 s (48 k-points) on 16 vCPUs (AMD EPYC).", "Our DFT code, r²SCAN single point with band energies, 4 runs (72 atoms): from 14 s (32 k-points, bands at 4 k-points) to 33 s (12 k-points, bands at 61 k-points) on 16 vCPUs (AMD EPYC), summing to 99 s.", "Our DFT code, HSE06 single point with band energies (72 atoms, 9 k-points, bands at 5 k-points): 7.0 min on 16 vCPUs (AMD EPYC).", "Our DFT code, r²SCAN DFPT Γ-point phonons, permittivity and Born charges with their ground state (72 atoms, 12 k-points, further k-points of its own for the field's response): 4.0 min on 16 vCPUs (AMD EPYC).", "pydefect, finite-size charge corrections, 15 runs: 2 to 4 s each on 4 vCPUs, summing to 43 s.", "Its runs, timed or not, include those on the perfect crystal, and the semilocal search for the defect's structures."]}}